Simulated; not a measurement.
{"formula": "CsNO2", "space_group": "P3_121", "property": "orbital make-up of the electronic states", "method": {"name": "r²SCAN, with Löwdin's projections of the states", "program": "our DFT code", "known_error": "In our tests on 61 crystals, our DFT code and VASP agreed within 0.05 eV on a centre and 1 point on a share nine times in ten, but another choice of orbitals often changes a share by 10 to 60% of itself, and typically moves a centre by 0.1 eV, or by 0.3 for an early metal's d and 0.7 for a metal's p."}, "notes": ["Our DFT code projects the states on free atoms' orbitals, made orthogonal by Löwdin's method, and our own script averages over energy, so counts and shares are approximate.", "A shell's centre is the mean energy of the middle 80% of its filled states, over all its element's atoms, and its marks are the means around their 10% and 90% points. Its count includes its share of the bonds, so a formally empty shell has one too.", "What a shell has below the lowest energy that is counted, as in the 2s bands of N, O and F, is left out, so its count can be short.", "Energies are from the valence-band top, and states are counted down to −12 eV, or −17 for Cs 5p. A shell may have gaps between its marks, so its centre is a mean and needn't be a level. Weight in a distant band can pull a mark far out, and the centre too.", "The shares of the highest filled and the lowest empty state are means over any states that are degenerate with them. Those within 0.3 eV can differ, since a flatter band nearby can outweigh that state.", "The rest of the states lies in shells that aren't named, such as most elements' outer s, or in no orbital, as between the atoms. Most metals' empty p shells aren't projected on, so their neighbours' counts and shares take in part of that weight.", "The empty d shell of Cs isn't projected on, so the other atoms' shares take in part of that weight.", "These states are calculated without spin–orbit coupling, which would split Cs 5p.", "The remaining notes are on the crystal's structure and ground state.", "The gap in r²SCAN is typically 20 to 30% too narrow, by our tests."], "values": {"filled_shells": {"Cs 5p": {"electrons_per_atom": 6.0, "centre_eV": -7.31, "lower_mark_eV": -8.0, "upper_mark_eV": -6.3}, "N 2p": {"electrons_per_atom": 2.6, "centre_eV": -6.02, "lower_mark_eV": -7.7, "upper_mark_eV": -0.9}, "O 2p": {"electrons_per_atom": 4.5, "centre_eV": -3.79, "lower_mark_eV": -8.6, "upper_mark_eV": -0.6}}, "shares_within_0.3_eV_of_the_valence_band_top_percent": {"O 2p": 62, "N 2p": 21, "the rest": 18}, "shares_within_0.3_eV_of_the_conduction_band_bottom_percent": {"N 2p": 49, "O 2p": 45, "the rest": 7}, "shares_of_the_highest_filled_state_percent": {"O 2p": 62, "N 2p": 22, "the rest": 16}, "shares_of_the_lowest_empty_state_percent": {"N 2p": 49, "O 2p": 44, "the rest": 8}}, "structure": {"cell": {"a": 5.934, "c": 7.889}, "sites": [["Cs", "3a", 0.303, 0, "1/3"], ["N", "3b", 0.3166, 0, "5/6"], ["O", "6c", 0.1087, 0.4847, 0.0524]], "relaxed_in": "r²SCAN", "starting_structure": "a calculated one from the Materials Project"}, "ground_state": {"method": "r²SCAN", "program": "our DFT code", "energy_above_hull_meV_per_atom": 0, "magnetic_order": "none"}, "notes_on_the_results": {"notes": ["The highest energy at which Cs 5p holds most of the states is −7.03 eV, with no empty range between that and the next filled states."]}, "run_times": {"this_property": ["Our DFT code, r²SCAN single point with density of states (12 atoms, 100 k-points, 847-point k-mesh for the density of states): 18 s on 16 vCPUs (AMD EPYC)."]}}